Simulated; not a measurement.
{"material": "amorphous SiO₂/largely crystalline HfO₂ with an oxide layer of 50% Mg and 50% Ti", "family": "dipole layers between amorphous silica and largely crystalline hafnia", "design": {"dopant": "Mg", "codopant": "Ti", "share": 50}, "added_cations_1e14_per_cm2": {"Mg": 3.63, "Ti": 3.63}, "method": "Learned potentials made this structure. NEP89 quenched the two films, and PET-MAD relaxed them, and then, with every mass set to 25 u, melted the middle of the stack at 5000 K, held it at 3200 K for 4.5 ps, cooled it to 1400 K in 9 ps and then to 100 K, and relaxed it. r²SCAN at 500 eV (PAW, Γ point, dipole correction) then relaxed it for up to 12 steps, towards 0.12 eV/Å. Atoms tagged 0 stayed where the potentials put them, and those tagged 2 moved as one body. The undoped stacks' and crystalline oxides' values were calculated beforehand in the DFT code, with the same PAW files. A threshold shift is the vacuum step of a blank, which is the same stack with a layer of HfO₂, less this stack's.", "check_against_measurements": "This method missed its check: for six elements, differences between mean shifts were 0.32 V off, where 0.25 was allowed and predicting no change gives 0.44. That supports a large change's direction, and not its size. The other quantities are unchecked. Measured with Ti alone, in other stacks: about +0.25 V for 1 nm of its oxide (Maeng et al., Applied Physics Letters 96, 082905, 2010).", "limits": "There is no silicon channel, gate metal or fixed charge, and the layer was put at the interface by hand. The potentials have no explicit long-range electrostatics. PET-MAD's energies favour large dipoles more than r²SCAN's do, so it probably exaggerates differences between layers. The slab's free faces can set its gap. The melt's height is fixed by an assumed volume for each oxide, which the added thickness mostly repeats.", "note": "This is one small glass. Its step scatters from glass to glass by 0.6 to 1.2 V, depending on the layer, so only the mean of many is a prediction. A state's shares are as the DFT code divides it among the atoms, and another division would give other shares.", "zero_of_the_shifts": "The blank only adds HfO₂ to HfO₂, which should shift nothing, yet its vacuum step lies 0.26 ± 0.05 V from that of the stack with no layer, for an unknown cause. So the zero of these shifts is unsure by about that much, and those from the blank were mostly more negative than the measured ones. This layer's mean shift is negative from the blank and positive from the stack with no layer, so the calculation doesn't show which way it moves a threshold.", "threshold_shift_of_all_cells_V": {"mean": -0.203, "standard_error": 0.084, "cells": 128, "mean_from_the_stack_with_no_layer": 0.062}, "r2SCAN": {"vacuum_step_hafnia_less_silica_eV": -1.358, "slab_gap_eV": 3.508, "highest_filled_state_shares": {"O": 0.94, "Si": 0.0, "Hf": 0.05, "Mg": 0.01, "Ti": 0.0}, "lowest_empty_state_shares": {"O": 0.19, "Si": 0.01, "Hf": 0.01, "Mg": 0.01, "Ti": 0.79}, "threshold_shift_V": -0.464, "largest_force_left_eV_per_angstrom": 0.071, "dopants": {"Mg": {"effective_coordination_number": 4.27, "oxygen_bond_angstrom": 2.026, "share_of_its_oxygens_on_Si": 0.29, "share_of_its_oxygens_on_Hf": 0.59}, "Ti": {"effective_coordination_number": 4.33, "oxygen_bond_angstrom": 1.885, "share_of_its_oxygens_on_Si": 0.32, "share_of_its_oxygens_on_Hf": 0.63}}, "Si_O_Si_bridges": 43, "oxygens_on_one_Si": 10, "O_O_bonds": 0}, "structure_from_the_learned_potentials": {"cell_angstrom": [10.5, 10.5, 28.0], "elements": "O O Si O O O O O O Si Si Si Si O O Si O Si O O O Si Si O O Si O O Si O O O O Si O Si Si O O Si O O O O O O O O Si O O O Si O O O O Si Si Si Si O Si Si O O O O O Si O O Hf O O Hf O Hf Hf O O O Hf Hf O O Hf O Hf O Hf O O O Hf O Hf O O O O O Hf O O O O O O O O O O O O O O O O Hf O O Hf Hf O O O Hf O O Hf Hf O O O Hf O O Hf Hf O Hf Hf Hf Mg Ti O O O O O Mg Mg O Ti O Ti O Mg Ti O O O O", "tags": "11001001010010001110111011101010100111100110100101100101011000010011101021212121212121112222221211111221222211121111211111121122221122221221212211111111111111111111", "positions_angstrom": [[9.742, 2.864, 15.498], [4.301, 8.698, 9.642], [0.344, 5.976, 5.98], [9.718, 9.804, 5.169], [9.576, 2.013, 9.962], [4.152, 6.838, 7.667], [7.251, 0.693, 5.053], [2.003, 6.564, 13.122], [0.529, 8.757, 7.287], [4.422, 1.897, 11.568], [0.458, 9.596, 8.66], [3.5, 6.407, 6.24], [4.117, 9.343, 15.529], [6.832, 5.11, 6.53], [0.654, 3.058, 7.712], [5.507, 4.121, 6.399], [7.232, 10.134, 9.538], [8.261, 9.035, 10.232], [8.088, 5.513, 8.957], [6.113, 8.684, 7.673], [1.62, 2.45, 9.984], [4.95, 4.021, 9.469], [7.201, 6.054, 10.188], [4.323, 5.068, 5.783], [8.872, 9.272, 11.713], [2.186, 8.163, 13.111], [5.268, 10.033, 14.715], [5.189, 3.599, 7.907], [0.42, 2.075, 9.006], [5.562, 2.706, 5.527], [7.962, 4.572, 14.093], [8.28, 10.356, 7.256], [3.383, 4.372, 9.719], [6.818, 10.139, 7.94], [4.544, 0.043, 5.137], [9.33, 2.028, 11.593], [2.359, 3.656, 10.744], [3.846, 0.488, 10.921], [9.626, 9.019, 9.349], [5.759, 1.071, 5.69], [3.595, 9.379, 7.287], [3.034, 8.7, 11.879], [5.744, 5.382, 9.909], [9.48, 6.137, 6.91], [4.92, 2.815, 17.085], [8.721, 3.647, 7.26], [3.735, 7.748, 5.278], [1.759, 9.456, 9.703], [0.486, 8.895, 5.653], [9.253, 3.567, 12.024], [7.372, 7.662, 10.19], [1.92, 6.02, 6.458], [4.563, 8.34, 8.091], [0.109, 1.34, 12.377], [1.916, 9.595, 5.208], [1.299, 4.153, 13.951], [0.292, 7.362, 5.084], [3.192, 9.533, 10.495], [8.674, 4.916, 12.69], [8.717, 0.44, 5.785], [3.476, 9.358, 5.659], [0.119, 4.393, 5.501], [10.071, 3.192, 6.496], [1.021, 5.298, 12.854], [9.642, 1.796, 5.783], [0.574, 0.648, 8.283], [0.796, 8.967, 13.343], [8.182, 1.165, 12.35], [5.286, 2.715, 10.42], [8.234, 5.179, 7.397], [7.65, 5.57, 11.652], [5.866, 0.78, 7.286], [6.578, 5.895, 21.42], [7.888, 5.031, 16.955], [4.83, 7.008, 21.129], [6.618, 6.75, 17.351], [6.577, 4.522, 22.892], [4.885, 4.211, 18.814], [1.331, 3.231, 22.52], [6.683, 5.584, 19.25], [3.08, 4.522, 22.891], [6.629, 0.305, 19.305], [8.33, 8.481, 22.516], [3.213, 1.591, 17.365], [1.332, 9.736, 20.934], [3.052, 5.602, 19.315], [8.352, 4.202, 18.842], [0.676, 10.386, 17.255], [3.078, 5.895, 21.418], [3.079, 9.772, 22.892], [10.08, 0.648, 21.416], [10.079, 4.524, 22.893], [3.08, 2.081, 22.947], [6.58, 7.331, 22.945], [1.336, 9.364, 18.868], [1.331, 4.486, 20.936], [1.067, 9.365, 15.512], [10.105, 5.54, 19.057], [8.414, 7.755, 17.585], [4.831, 5.664, 17.355], [10.161, 8.379, 19.218], [8.328, 4.486, 20.937], [8.33, 3.231, 22.52], [9.876, 0.439, 19.275], [10.08, 2.083, 22.944], [3.079, 7.331, 22.943], [4.83, 1.76, 21.13], [10.08, 7.334, 22.944], [1.464, 7.933, 17.217], [4.504, 4.354, 14.65], [6.365, 8.263, 18.777], [8.328, 9.736, 20.932], [8.281, 2.59, 17.447], [8.128, 10.397, 17.12], [4.952, 0.316, 17.379], [2.971, 0.354, 19.139], [8.329, 7.01, 21.129], [3.089, 2.296, 15.344], [6.521, 3.021, 19.075], [6.554, 1.534, 17.63], [3.143, 8.267, 19.109], [9.911, 8.179, 15.609], [10.078, 1.588, 17.544], [6.579, 0.645, 21.42], [6.742, 2.21, 15.343], [3.187, 3.077, 18.932], [10.079, 9.774, 22.886], [1.331, 8.481, 22.516], [4.829, 9.733, 20.935], [1.331, 1.763, 21.129], [8.353, 9.335, 18.906], [1.382, 4.132, 18.756], [4.83, 4.484, 20.934], [6.58, 2.081, 22.946], [6.58, 9.772, 22.891], [4.83, 8.479, 22.519], [2.959, 8.46, 14.566], [8.329, 1.762, 21.129], [3.079, 0.645, 21.42], [3.109, 6.795, 17.668], [1.329, 7.011, 21.128], [4.788, 9.471, 18.846], [10.079, 5.896, 21.42], [4.83, 3.23, 22.518], [2.594, 4.292, 15.376], [8.133, 3.572, 15.609], [10.12, 3.066, 19.003], [8.205, 9.938, 14.27], [3.167, 2.886, 11.925], [1.906, 5.214, 17.027], [1.358, 2.504, 17.336], [6.68, 0.628, 13.766], [10.21, 7.025, 17.703], [5.196, 1.791, 13.002], [8.237, 8.834, 15.792], [2.895, 10.286, 16.134], [9.616, 10.264, 13.1], [0.135, 0.439, 14.763], [0.654, 2.265, 14.164], [4.833, 2.718, 14.815], [1.349, 4.735, 11.362], [4.443, 8.258, 16.774], [6.926, 7.642, 15.579], [9.991, 5.844, 12.902]]}, "structure_after_r2SCAN": {"cell_angstrom": [10.5, 10.5, 28.0], "elements": "O O Si O O O O O O Si Si Si Si O O Si O Si O O O Si Si O O Si O O Si O O O O Si O Si Si O O Si O O O O O O O O Si O O O Si O O O O Si Si Si Si O Si Si O O O O O Si O O Hf O O Hf O Hf Hf O O O Hf Hf O O Hf O Hf O Hf O O O Hf O Hf O O O O O Hf O O O O O O O O O O O O O O O O Hf O O Hf Hf O O O Hf O O Hf Hf O O O Hf O O Hf Hf O Hf Hf Hf Mg Ti O O O O O Mg Mg O Ti O Ti O Mg Ti O O O O", "tags": "11001001010010001110111011101010100111100110100101100101011000010011101021212121212121112222221211111221222211121111211111121122221122221221212211111111111111111111", "positions_angstrom": [[9.523, 2.792, 15.33], [4.307, 8.719, 9.637], [0.344, 5.976, 5.98], [9.718, 9.804, 5.169], [9.476, 2.017, 9.844], [4.152, 6.838, 7.667], [7.251, 0.693, 5.053], [1.846, 6.552, 12.927], [0.529, 8.757, 7.287], [4.294, 1.951, 11.491], [0.458, 9.596, 8.66], [3.5, 6.407, 6.24], [3.902, 9.31, 15.362], [6.832, 5.11, 6.53], [0.654, 3.058, 7.712], [5.507, 4.121, 6.399], [7.212, 10.173, 9.531], [8.224, 9.038, 10.182], [8.042, 5.478, 8.961], [6.113, 8.684, 7.673], [1.545, 2.415, 9.984], [4.863, 4.064, 9.426], [7.09, 6.099, 10.106], [4.323, 5.068, 5.783], [8.761, 9.233, 11.684], [2.073, 8.144, 12.978], [5.059, 9.987, 14.552], [5.189, 3.599, 7.907], [0.368, 2.068, 8.978], [5.562, 2.706, 5.527], [7.801, 4.563, 13.953], [8.28, 10.356, 7.256], [3.28, 4.38, 9.618], [6.818, 10.139, 7.94], [4.544, 0.043, 5.137], [9.175, 2.094, 11.458], [2.251, 3.686, 10.653], [3.749, 0.534, 10.853], [9.616, 9.043, 9.345], [5.759, 1.071, 5.69], [3.595, 9.379, 7.287], [3.028, 8.719, 11.846], [5.631, 5.447, 9.813], [9.48, 6.137, 6.91], [4.649, 2.792, 16.839], [8.721, 3.647, 7.26], [3.735, 7.748, 5.278], [1.746, 9.422, 9.684], [0.486, 8.895, 5.653], [8.977, 3.642, 11.776], [7.323, 7.69, 10.041], [1.92, 6.02, 6.458], [4.563, 8.34, 8.091], [-0.059, 1.45, 12.284], [1.916, 9.595, 5.208], [1.076, 4.169, 13.772], [0.292, 7.362, 5.084], [3.172, 9.544, 10.461], [8.481, 4.962, 12.551], [8.717, 0.44, 5.785], [3.476, 9.358, 5.659], [0.119, 4.393, 5.501], [10.071, 3.192, 6.496], [0.832, 5.313, 12.671], [9.642, 1.796, 5.783], [0.574, 0.648, 8.283], [0.71, 8.985, 13.191], [8.042, 1.187, 12.21], [5.198, 2.777, 10.395], [8.234, 5.179, 7.397], [7.419, 5.695, 11.621], [5.866, 0.78, 7.286], [6.3, 5.853, 21.191], [7.626, 4.988, 16.747], [4.552, 6.966, 20.9], [6.36, 6.721, 17.135], [6.299, 4.48, 22.663], [4.618, 4.183, 18.59], [1.053, 3.189, 22.291], [6.411, 5.545, 19.024], [2.802, 4.48, 22.662], [6.361, 0.267, 19.08], [8.052, 8.44, 22.287], [2.938, 1.57, 17.143], [1.054, 9.695, 20.704], [2.772, 5.564, 19.091], [8.095, 4.165, 18.627], [0.44, 10.364, 17.037], [2.8, 5.853, 21.189], [2.801, 9.73, 22.663], [9.802, 0.606, 21.187], [9.801, 4.483, 22.664], [2.802, 2.039, 22.718], [6.302, 7.289, 22.716], [1.068, 9.329, 18.654], [1.053, 4.444, 20.707], [0.853, 9.298, 15.321], [9.835, 5.504, 18.809], [8.146, 7.708, 17.366], [4.562, 5.642, 17.136], [9.898, 8.335, 18.976], [8.05, 4.444, 20.708], [8.052, 3.189, 22.291], [9.614, 0.39, 19.053], [9.802, 2.041, 22.715], [2.801, 7.289, 22.714], [4.552, 1.718, 20.901], [9.802, 7.292, 22.715], [1.217, 7.908, 16.993], [4.301, 4.376, 14.471], [6.106, 8.228, 18.569], [8.05, 9.694, 20.703], [8.03, 2.552, 17.267], [7.868, 10.357, 16.906], [4.684, 0.308, 17.17], [2.698, 0.319, 18.904], [8.051, 6.969, 20.9], [2.802, 2.325, 15.113], [6.235, 2.984, 18.85], [6.296, 1.502, 17.415], [2.875, 8.229, 18.916], [9.664, 8.148, 15.399], [9.823, 1.556, 17.329], [6.301, 0.604, 21.191], [6.522, 2.186, 15.178], [2.925, 3.044, 18.697], [9.801, 9.732, 22.657], [1.053, 8.439, 22.287], [4.551, 9.691, 20.706], [1.053, 1.721, 20.9], [8.086, 9.292, 18.682], [1.112, 4.102, 18.524], [4.552, 4.442, 20.705], [6.302, 2.039, 22.717], [6.302, 9.73, 22.662], [4.552, 8.437, 22.29], [2.8, 8.338, 14.466], [8.051, 1.72, 20.9], [2.801, 0.604, 21.191], [2.856, 6.777, 17.47], [1.051, 6.969, 20.899], [4.525, 9.438, 18.622], [9.801, 5.855, 21.191], [4.552, 3.188, 22.289], [2.394, 4.356, 15.158], [7.917, 3.522, 15.433], [9.868, 3.024, 18.798], [7.979, 9.981, 14.135], [3.066, 2.967, 11.861], [1.649, 5.206, 16.804], [1.092, 2.483, 17.112], [6.45, 0.61, 13.644], [9.946, 6.994, 17.45], [5.036, 1.805, 12.926], [7.986, 8.794, 15.576], [2.661, 10.271, 15.897], [9.407, 10.374, 12.993], [-0.07, 0.413, 14.59], [0.583, 2.247, 14.085], [4.594, 2.738, 14.681], [1.178, 4.751, 11.185], [4.217, 8.261, 16.636], [6.667, 7.606, 15.36], [9.813, 5.87, 12.732]]}, "run_times": ["melt and quench of 2 cells with the learned potential PET-MAD, 64 runs (164 atoms): 3,174 to 5,339 s each on 4 vCPUs (AMD EPYC, Intel Xeon).", "r²SCAN relaxation, 128 runs (164 atoms): 105 to 850 s each on 16 vCPUs (AMD EPYC, Intel Xeon).", "HSE06 single point, 4 runs (164 atoms): 424 to 1,184 s each on 16 vCPUs (AMD EPYC, Intel Xeon)."]}